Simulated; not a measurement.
{"formula": "SrPdBr5", "space_group": "C2/c", "property": "effective masses", "method": {"name": "r²SCAN+rVV10 without spin–orbit coupling or phonons, as the bare bands' conductivity masses, averaged over each edge's carriers at 300 K", "program": "The DFT code and BoltzTraP2 26.3.1", "known_error": "Our tests don't cover masses that fail their checks, or that are from a gap under 0.1 eV."}, "notes": ["Carrier masses, by BoltzTraP2 on the DFT code's bands in r²SCAN+rVV10 without spin–orbit coupling, whose gap is 0.08 eV. They are averaged over the carriers in all of a band edge's valleys at 300 K, with one relaxation time. The figures in these notes are only a guide, and aren't given as values.", "The remaining notes are on the crystal's structure and ground state.", "r²SCAN+rVV10 can choose the wrong magnetic order, or give one to a crystal that really has none."], "caution": "Some of these results are doubtful; see the notes after them.", "structure": {"cell": {"a": 9.239, "b": 10.163, "c": 9.907, "beta": 111.77}, "sites": [["Sr", "4e", 0, 0.0679, 0.25], ["Pd", "4c", 0.25, 0.25, 0], ["Br", "4e", 0, 0.7675, 0.25], ["Br", "8f", 0.0693, 0.3218, 0.1158], ["Br", "8f", 0.2191, 0.0171, 0.0636]], "relaxed_in": "r²SCAN+rVV10", "starting_structure": "a calculated one from the Alexandria database"}, "values": {"electron_mass_mₑ": null, "hole_mass_mₑ": null}, "ground_state": {"method": "r²SCAN+rVV10", "program": "dft", "energy_above_hull_meV_per_atom": 40, "magnetic_order": "antiferromagnetic"}, "notes_on_the_results": {"notes": ["Electrons: 0.037 mₑ along [101], 3.03 at 5° from [10−1] and 7.38 along b, with a harmonic mean of 0.11. Their density-of-states mass, with all bands and valleys, is 1.27 mₑ. At the edge's own wavevector, the next band of its spin lies 0.10 eV higher. Among the states within 0.1 eV of the edge, that vertical distance falls to zero.", "Holes: 0.031 mₑ along [101], 3.85 at 4° from [10−1] and 13.7 along b, with a harmonic mean of 0.093. Their density-of-states mass, with all bands and valleys, is 1.21 mₑ. At the edge's own wavevector, the next band of its spin lies 0.08 eV lower. Among the states within 0.1 eV of the edge, that vertical distance falls to zero.", "The magnetic cell is twice as large as the crystal's primitive cell. That folds the bands, so the next band can be the same one, brought from another wavevector.", "The interpolation failed our checks on a uniform k-mesh of 60 points, so these masses are from one of 448, with any finer points near the band edges.", "With a gap under 0.1 eV the masses are unsure, since a slight error in the levels could close it, or change a light mass greatly.", "The remaining notes are on the crystal's structure and ground state.", "In r²SCAN+rVV10, a gap as narrow as this crystal's is often half the real one, or less."]}, "run_times": {"this_property": ["r²SCAN+rVV10 single point with band energies, 48 runs (28 atoms, 120 k-points, spin-polarised): from 53 s (bands at 2 k-points) to 5.5 min (bands at 252 k-points) on 16 vCPUs, summing to 1.9 h.", "BoltzTraP2, band interpolation and Boltzmann transport (28 atoms, 10 bands, 666 irreducible k-points): 10 s on 4 vCPUs (Intel Xeon).", "BoltzTraP2, band interpolation and Boltzmann transport, 2 runs (28 atoms, 10 bands): 52 s (1,878 irreducible k-points) and 5.5 min (5,223 irreducible k-points) on 32 vCPUs (Intel Xeon).", "Together these used 33 vCPU-hours."]}}